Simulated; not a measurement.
{"formula": "Na3AuIn2", "space_group": "Fd-3m", "property": "electric field gradients and quadrupole couplings", "method": {"name": "r²SCAN", "program": "dft", "known_error": "These runs use's own PAW data, which differ from the ground state's."}, "notes": ["The gradients are for atoms at rest. Vzz is the tensor's principal value of largest size. A coupling is the size of eQVzz/h, for the isotope's tabulated quadrupole moment Q (Stone, IAEA, INDC(NDS)-0833, 2021).", "Spin–orbit coupling is left out, which can move the gradients at and beside Au and In. In our tests it moved some heavy elements' by next to nothing, and Bi's in Bi₂Se₃ by over half."], "caution": "Some of these results are doubtful; see the notes after them.", "structure": {"origin_choice": 2, "cell": {"a": 13.513}, "sites": [["Na", "48f", 0.4198, 0.125, 0.125], ["Au", "16c", 0, 0, 0], ["In", "32e", 0.2083, 0.2083, 0.2083]], "relaxed_in": "r²SCAN", "starting_structure": "a measured one from the Crystallography Open Database"}, "values": {"sites": {"Na": {"Vzz_1e21_V_per_m2": 1.16, "asymmetry": 0.62, "isotope": "23Na", "quadrupole_coupling_size_MHz": 2.92, "highest_NQR_line_MHz": 1.55}, "Au": {"Vzz_1e21_V_per_m2": -18.5, "asymmetry": 0.0, "Vzz_axis": "along ⟨111⟩", "isotope": "197Au", "quadrupole_coupling_size_MHz": 245, "highest_NQR_line_MHz": 122}, "In": {"Vzz_1e21_V_per_m2": -0.64, "asymmetry": 0.0, "isotope": "115In", "quadrupole_coupling_size_MHz": 11.9, "highest_NQR_line_MHz": 1.99}}}, "ground_state": {"method": "r²SCAN", "program": "dft", "energy_above_hull_meV_per_atom": 4, "magnetic_order": "none"}, "notes_on_the_results": {"notes": ["Among the atoms of Au, Vzz lies along 4 different directions.", "By Löwdin's projections in the DFT code, Au's d orbitals hold 9.68 electrons, and dxy + dx²−y² − (dxz + dyz)/2 − dz² is +0.07, with z along the axis of Vzz. These counts move charge from anions to cations, so they compare only between sites with like neighbours, and to about 0.03 electron. A positive imbalance makes Vzz more positive, but uneven p orbitals, which aren't counted, often outweigh it.", "The gradient at Au is less sure than the known error says. Those of linear gold(I) were 11 to 38% too small, and those of square-planar gold(III) up to 1.9 mm/s off, most of all where the measured one is near zero.", "At Na and In, a coarser mesh of k-points may change the gradient by up to a quarter, or by 0.04 × 10²¹ V/m² where it is small."]}, "run_times": {"this_property": ["r²SCAN single point with electric field gradients (24 atoms, 7×7×7 k-mesh): 68 s on 4 vCPUs (Intel Xeon).", "r²SCAN single point with electric field gradients on a coarser k-mesh as a check (24 atoms, 6×6×6 k-mesh): 29 s on 4 vCPUs (Intel Xeon).", "r²SCAN single point (24 atoms, 6×6×6 k-mesh): 18 s on 16 vCPUs (AMD EPYC).", "Together these used 11 vCPU-minutes."]}}